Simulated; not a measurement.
{"formula": "PbCo2(HPO3)3", "space_group": "Cm", "property": "electric field gradients and quadrupole couplings", "method": {"name": "r²SCAN+U (U = 2.3 eV on Co)", "program": "dft", "known_error": "In our tests on 74 crystals, none a known magnet or with a U, 83 quadrupole couplings lay typically 10% from the measured ones, but small ones can be far off, and in four salts with nearly degenerate d orbitals Fe's Mössbauer splittings were mostly 1.6 to 3 times too large."}, "notes": ["The gradients are for atoms at rest. Vzz is the tensor's principal value of largest size. A coupling is the size of eQVzz/h, for the isotope's tabulated quadrupole moment Q (Stone, IAEA, INDC(NDS)-0833, 2021). A site's number counts its element's sites in the structure's order.", "Spin–orbit coupling is left out, which can move the gradients at and beside Pb. In our tests it moved some heavy elements' by next to nothing, and Bi's in Bi₂Se₃ by over half.", "We haven't compared a gradient at Pb with measurement, so the known error doesn't cover it.", "The gradients are those of the magnetic state, whose order, uneven filling of the orbitals or slight distortion can give a site a gradient or an asymmetry that the structure's symmetry forbids. Where it makes a site's atoms differ, the largest is given. An NQR line leaves out the hyperfine field of that order, which would split it.", "Our tests had no ²H. Where water or a CH₃, NH₃ or NH₄ group turns, a measured coupling is an average, and can be far smaller.", "The remaining notes are on the crystal's structure and ground state.", "In our tests on oxides, the gap in r²SCAN with a U missed measured ones by 0.5 eV on average, and was about as often too wide as too narrow.", "r²SCAN+U can choose the wrong magnetic order, or give one to a crystal that really has none.", "With a U, an order of the d orbitals can distort a crystal far more than it really does."], "caution": "The crystal's structure or ground state is in some doubt; see the notes after the results.", "structure": {"cell": {"a": 9.234, "b": 5.329, "c": 9.027, "beta": 110.12}, "sites": [["Pb", "2a", 0, 0, 0], ["Co", "2a", 0.1275, 0, 0.3847], ["Co", "2a", 0.2406, 0, 0.7239], ["H", "2a", 0.4787, 0, 0.436], ["H", "2a", 0.5508, 0, 0.6505], ["H", "2a", 0.7778, 0, 0.3373], ["P", "2a", 0.4241, 0, 0.2713], ["P", "2a", 0.6064, 0, 0.8148], ["P", "2a", 0.8325, 0, 0.5021], ["O", "2a", 0.0087, 0, 0.5531], ["O", "2a", 0.2484, 0, 0.2227], ["O", "2a", 0.4686, 0, 0.8719], ["O", "4b", 0.205, 0.2645, 0.8712], ["O", "4b", 0.2681, 0.2604, 0.5511], ["O", "4b", 0.4892, 0.2399, 0.2245]], "relaxed_in": "r²SCAN+U (U = 2.3 eV on Co)", "starting_structure": "a measured one from the Crystallography Open Database"}, "values": {"sites": {"Pb": {"Vzz_1e21_V_per_m2": -7.43, "asymmetry": 0.07}, "Co1": {"Vzz_1e21_V_per_m2": 8.73, "asymmetry": 0.71, "Vzz_axis": "at 52° to its shortest bond (to O)", "isotope": "59Co", "quadrupole_coupling_size_MHz": 88.6, "highest_NQR_line_MHz": 18.0}, "Co2": {"Vzz_1e21_V_per_m2": 9.11, "asymmetry": 0.4, "Vzz_axis": "at 53° to its shortest bond (to O)", "isotope": "59Co", "quadrupole_coupling_size_MHz": 92.6, "highest_NQR_line_MHz": 19.5}, "H1": {"Vzz_1e21_V_per_m2": 1.74, "asymmetry": 0.0, "isotope": "2H", "quadrupole_coupling_size_MHz": 0.12, "highest_NQR_line_MHz": 0.09}, "H2": {"Vzz_1e21_V_per_m2": 1.79, "asymmetry": 0.0, "isotope": "2H", "quadrupole_coupling_size_MHz": 0.124, "highest_NQR_line_MHz": 0.093}, "H3": {"Vzz_1e21_V_per_m2": 1.67, "asymmetry": 0.0, "isotope": "2H", "quadrupole_coupling_size_MHz": 0.116, "highest_NQR_line_MHz": 0.087}, "P1": {"Vzz_1e21_V_per_m2": -1.0, "asymmetry": 0.21}, "P2": {"Vzz_1e21_V_per_m2": -1.69, "asymmetry": 0.14}, "P3": {"Vzz_1e21_V_per_m2": -1.86, "asymmetry": 0.14}, "O1": {"Vzz_1e21_V_per_m2": 9.12, "asymmetry": 0.64, "isotope": "17O", "quadrupole_coupling_size_MHz": 5.64, "highest_NQR_line_MHz": 1.59}, "O2": {"Vzz_1e21_V_per_m2": 8.71, "asymmetry": 0.67, "isotope": "17O", "quadrupole_coupling_size_MHz": 5.39, "highest_NQR_line_MHz": 1.51}, "O3": {"Vzz_1e21_V_per_m2": 6.81, "asymmetry": 0.3, "isotope": "17O", "quadrupole_coupling_size_MHz": 4.22, "highest_NQR_line_MHz": 1.24}, "O4": {"Vzz_1e21_V_per_m2": 6.73, "asymmetry": 0.24, "isotope": "17O", "quadrupole_coupling_size_MHz": 4.16, "highest_NQR_line_MHz": 1.24}, "O5": {"Vzz_1e21_V_per_m2": 8.95, "asymmetry": 0.59, "isotope": "17O", "quadrupole_coupling_size_MHz": 5.54, "highest_NQR_line_MHz": 1.57}, "O6": {"Vzz_1e21_V_per_m2": 8.6, "asymmetry": 0.65, "isotope": "17O", "quadrupole_coupling_size_MHz": 5.32, "highest_NQR_line_MHz": 1.49}}}, "ground_state": {"method": "r²SCAN+U", "program": "dft", "energy_above_hull_meV_per_atom": 14, "magnetic_order": "antiferromagnetic"}, "notes_on_the_results": {"notes": ["By Löwdin's projections, Co1's d orbitals hold 7.21 electrons, and dxy + dx²−y² − (dxz + dyz)/2 − dz² is +0.32, with z along the axis of Vzz; Co2's d orbitals hold 7.20 electrons, and dxy + dx²−y² − (dxz + dyz)/2 − dz² is +0.34, with z along the axis of Vzz. These counts move charge from anions to cations, so they compare only between sites with like neighbours, and to about 0.03 electron. A positive imbalance makes Vzz more positive, but uneven p orbitals, which aren't counted, often outweigh it.", "The remaining notes are on the crystal's structure and ground state.", "The crystal's structure is within 0.1 Å of space group R3m.", "The crystal's relaxation began in space group R3m with 18 atoms in the primitive cell, and didn't keep that symmetry.", "The lowest calculated mixture of competing phases rests on the fitted energy of Co, with which that metal's compounds are usually off by 0.1 eV for each of its atoms, and seldom by over 0.3. Alloys and other metal-rich compounds of Co are left out in r²SCAN+U, and one of them might lower the mixture.", "The electrons with a U may settle in several states, and this is the lowest that a search found in this cell."]}, "run_times": {"this_property": ["r²SCAN+U single point with electric field gradients (36 atoms, 96 k-points, spin-polarised): 52 s on 16 vCPUs (AMD EPYC).", "r²SCAN+U single point (36 atoms, 96 k-points, spin-polarised): 64 s on 16 vCPUs (AMD EPYC).", "Together these used 31 vCPU-minutes."]}}